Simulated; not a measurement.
{"formula": "GeAs4Te7", "space_group": "P-3m1", "property": "Raman spectrum", "method": {"name": "harmonic modes at Γ, from force constants by displacements in r²SCAN+rVV10, and Born charges and Raman tensors by perturbation theory in r²SCAN, with Placzek's formula for a powder's areas at 532 nm and 300 K, off resonance", "program": "The DFT code, with our own scripts for the modes, their symmetries and their areas", "known_error": "In our tests on 40 insulators, half of 110 measured Raman lines were met within 1.4%, and nine in ten within 7%; none of those crystals had an imaginary mode at Γ."}, "notes": ["Strongest means of largest area. Widths aren't calculated, and a narrow line may stand taller.", "Only a few kinds of bond are examined in naming a mode's motion, so it may also stretch others.", "The values leave out spin–orbit coupling.", "The remaining notes are on the crystal's structure and ground state.", "The ground state's two gaps alone don't show whether spin–orbit coupling has inverted the bands.", "With spin–orbit coupling a gap in r²SCAN+rVV10 is usually too narrow, unless the bands are inverted, so it needn't be nearer the real one than the gap without."], "caution": "Some of these results are doubtful; see the notes after them.", "values": {"lines_allowed_by_symmetry": 10, "strongest_line_cm-1": null, "strongest_line_percent_of_area": null, "strongest_line_efficiency_1e-9_per_cm_per_sr": null, "total_efficiency_1e-9_per_cm_per_sr": null, "lines": [{"frequency_cm-1": 36, "symmetry": "Eg", "area_percent_of_strongest": null, "kinetic_energy_and_motion": "Te 53%, As 47%"}, {"frequency_cm-1": 54, "symmetry": "A1g", "area_percent_of_strongest": null, "kinetic_energy_and_motion": "Te 72%, As 28%"}, {"frequency_cm-1": 54, "symmetry": "Eg", "area_percent_of_strongest": null, "kinetic_energy_and_motion": "Te 57%, As 43%"}, {"frequency_cm-1": 75, "symmetry": "A1g", "area_percent_of_strongest": null, "kinetic_energy_and_motion": "Te 75%, As 25%"}, {"frequency_cm-1": 109, "symmetry": "Eg", "area_percent_of_strongest": null, "kinetic_energy_and_motion": "Te 99%"}, {"frequency_cm-1": 113, "symmetry": "Eg", "area_percent_of_strongest": null, "kinetic_energy_and_motion": "As 52%, Te 48%; stretches As–Te"}, {"frequency_cm-1": 124, "symmetry": "A1g", "area_percent_of_strongest": null, "kinetic_energy_and_motion": "Te 100%"}, {"frequency_cm-1": 129, "symmetry": "Eg", "area_percent_of_strongest": null, "kinetic_energy_and_motion": "As 57%, Te 43%; stretches As–Te"}, {"frequency_cm-1": 199, "symmetry": "A1g", "area_percent_of_strongest": null, "kinetic_energy_and_motion": "As 72%, Te 28%; stretches As–Te"}, {"frequency_cm-1": 202, "symmetry": "A1g", "area_percent_of_strongest": null, "kinetic_energy_and_motion": "As 74%, Te 26%; stretches As–Te"}], "optical_modes_by_where_symmetry_allows_them": {"Raman": "5A1g + 5Eg", "infrared": "6A2u + 6Eu"}, "mean_electronic_permittivity": 59.76}, "structure": {"cell": {"a": 4.076, "c": 23.176}, "sites": [["Ge", "1a", 0, 0, 0], ["As", "2d", "1/3", "2/3", 0.1556], ["As", "2d", "1/3", "2/3", 0.421], ["Te", "1b", 0, 0, 0.5], ["Te", "2c", 0, 0, 0.223], ["Te", "2d", "1/3", "2/3", 0.6472], ["Te", "2d", "1/3", "2/3", 0.9247]], "relaxed_in": "r²SCAN+rVV10", "starting_structure": "a calculated one from the Materials Project"}, "ground_state": {"method": "r²SCAN+rVV10", "program": "dft", "energy_above_hull_meV_per_atom": 21, "magnetic_order": "none"}, "notes_on_the_results": {"notes": ["In r²SCAN+rVV10 the least direct gap is only 0.42 eV, under our limit of 0.7 eV, below which a response of third order depends strongly on the gap, and may not be converged. So the lines' areas are unsettled, and nothing that rests on them counts as a value.", "Its lines under 50 cm⁻¹ aren't counted among the strongest, in the shares or in the efficiencies. They lie close to the laser's own line, and their areas go nearly as the inverse square of an unsure frequency. As calculated, and in percent of the strongest line above 50 cm⁻¹, the area is 15 at 36 cm⁻¹.", "By the unsettled areas, the line of largest area above 50 cm⁻¹, at 129 cm⁻¹ and of symmetry Eg, has an efficiency of 8274281 × 10⁻⁹ per cm and steradian, and 41% of the area of all the lines above 50 cm⁻¹. Together, they have 20104384 × 10⁻⁹ per cm and steradian.", "With a least direct gap of only 0.42 eV in r²SCAN+rVV10, the Raman strengths are rough, and in our test a gap of 1.2 eV gave ZnO the wrong strongest line. They grow fast as a gap narrows, so any error in the gap shows in them, and a laser of 2.33 eV that is near the real gap, or above it, gives other strengths, by resonance.", "An imaginary frequency means that in r²SCAN+rVV10 the crystal would distort along that vibration. Moving the atoms along the vibration at 57i cm⁻¹ would lower the space group to Cm or C2, or further, depending on how its components are combined.", "An imaginary mode, Eu at 57i cm⁻¹, isn't Raman-active, and so isn't among the lines.", "Its harmonic spectrum, by frozen waves, has a mode of 57i cm⁻¹ at Γ, so the crystal may distort at 0 K, and all of this is for the undistorted structure.", "The remaining notes are on the crystal's structure and ground state.", "In r²SCAN+rVV10, a gap as narrow as this crystal's is often half the real one, or less."]}, "run_times": {"this_property": ["r²SCAN+rVV10 finite-difference Γ-point phonons with their ground state (12 atoms, 144 k-points): 96 s on 16 vCPUs (AMD EPYC).", "r²SCAN DFPT permittivity and Born charges with their ground state (12 atoms, 144 k-points, 972-point k-mesh for the density and further k-points of its own for the field's response): 2.5 min on 16 vCPUs (AMD EPYC).", "r²SCAN DFPT Raman tensors and χ⁽²⁾ with their ground state (12 atoms, 36 k-points, 1,600-point k-mesh for the density and further k-points of its own for the field's response): 2.8 h on 16 vCPUs (AMD EPYC).", "Together these used 46 vCPU-hours."]}}